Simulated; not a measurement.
{"formula": "BaCa4Se5", "space_group": "C2/m", "property": "orbital make-up of the electronic states", "method": {"name": "r²SCAN+rVV10, with Löwdin's projections of the states", "program": "our DFT code", "known_error": "In our tests on 61 crystals, our DFT code and VASP agreed within 0.05 eV on a centre and 1 point on a share nine times in ten, but another choice of orbitals often changes a share by 10 to 60% of itself, and typically moves a centre by 0.1 eV, or by 0.3 for an early metal's d and 0.7 for a metal's p."}, "notes": ["Our DFT code projects the states on free atoms' orbitals, made orthogonal by Löwdin's method, and our own script averages over energy, so counts and shares are approximate.", "A shell's centre is the mean energy of the middle 80% of its filled states, over all its element's atoms, and its marks are the means around their 10% and 90% points. Its count includes its share of the bonds, so a formally empty shell has one too.", "Energies are from the valence-band top, and states are counted down to −17 eV. A shell may have gaps between its marks, so its centre is a mean and needn't be a level. Weight in a distant band can pull a mark far out, and the centre too.", "The shares of the highest filled and the lowest empty state are means over any states that are degenerate with them. Those within 0.3 eV can differ, since a flatter band nearby can outweigh that state.", "The rest of the states lies in shells that aren't named, such as most elements' outer s, or in no orbital, as between the atoms. Most metals' empty p shells aren't projected on, so their neighbours' counts and shares take in part of that weight.", "The empty d shells of Ba and Ca are projected on for the shares, and not for the counts.", "The d shells of Ba and Ca are wide enough to take in part of the neighbours' states, so their weight in the filled states can be too high.", "These states are calculated without spin–orbit coupling, which would split Ba 5p and Se 4p.", "The remaining notes are on the crystal's structure and ground state.", "The gap in r²SCAN+rVV10 is typically 20 to 30% too narrow, by our tests."], "structure": {"cell": {"a": 14.204, "b": 4.271, "c": 10.528, "beta": 119.5}, "sites": [["Ba", "2a", 0, 0, 0], ["Ca", "4i", 0.2003, 0, 0.7922], ["Ca", "4i", 0.4026, 0, 0.5984], ["Se", "2c", 0, 0, 0.5], ["Se", "4i", 0.2058, 0, 0.3143], ["Se", "4i", 0.3904, 0, 0.1106]], "relaxed_in": "r²SCAN+rVV10", "starting_structure": "a calculated one from the Alexandria database"}, "values": {"filled_shells": {"Ba 5p": {"electrons_per_atom": 6.0, "centre_eV": -11.87, "lower_mark_eV": -12.6, "upper_mark_eV": -10.6}, "Se 4p": {"electrons_per_atom": 5.4, "centre_eV": -1.38, "lower_mark_eV": -2.5, "upper_mark_eV": -0.6}}, "shares_within_0.3_eV_of_the_valence_band_top_percent": {"Se 4p": 93, "Ca 3d": 4, "Ba 5d": 1, "the rest": 2}, "shares_within_0.3_eV_of_the_conduction_band_bottom_percent": {"Ca 3d": 60, "Ba 5d": 33, "Se 4p": 2, "the rest": 5}, "shares_of_the_highest_filled_state_percent": {"Se 4p": 98, "the rest": 2}, "shares_of_the_lowest_empty_state_percent": {"Ca 3d": 58, "Ba 5d": 37, "Se 4p": 1, "the rest": 4}}, "ground_state": {"method": "r²SCAN+rVV10", "program": "our DFT code", "energy_above_hull_meV_per_atom": 38, "magnetic_order": "none"}, "notes_on_the_results": {"notes": ["The highest energy at which Ba 5p holds most of the states is −11.75 eV, with no empty range between that and the next filled states."]}, "run_times": {"this_property": ["Our DFT code, r²SCAN+rVV10 single point with density of states, 2 runs (10 atoms, 7×7×7 k-mesh, 14×14×14 k-mesh for the density of states): 72 to 85 s each on 16 vCPUs (AMD EPYC).", "Of these, the runs added for the analysis of the shells (methods run: r²SCAN+rVV10) used 19 vCPU-minutes.", "Of these, the runs added for the analysis of the band edges (methods run: r²SCAN+rVV10) used 23 vCPU-minutes.", "A calculation may also rest on runs that weren't added for it."]}}